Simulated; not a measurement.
{"step": "AlH(CH3)2* → AlH(CH3)* + CH3*", "face": "RuAl(100)", "about": "Part of a network of reactions for the thermal atomic layer deposition of RuAl on itself. The slab was cut from the crystal at rev-vdW-DF2's lattice (a = 2.993 Å), and is 8.8 Å thick, with its lowest 57% of atoms held and Al outermost. In rev-vdW-DF2 it had the lowest surface energy of 8 endings of 5 low-index faces that aren't polar, each in its smallest cell, at chemical potentials midway between those of the film's equilibria with its two neighbouring solids. In rev-vdW-DF2's tests of this slab with Cl, CO and an adatom, a finer k-mesh than the energies' moved an energy of adsorption by up to 0.02 eV (0.9%), a wider cell (where the site was the same) by 0.02 eV (0.9%), and more held layers by 0.02 eV (1.2%), where the percentages are of those energies' mean size.", "method": "Plane-wave PAW DFT in our DFT code. rev-vdW-DF2 made the structures and vibrations, from starts that learned potentials proposed, and r²SCAN+rVV10, optB88-vdW and RPBE are single points on those structures. optB88-vdW is close kin to rev-vdW-DF2, so their agreement shows little, and RPBE has no dispersion, so it binds large fragments too weakly. A star marks what is adsorbed. Each fragment is alone in its cell on a clean face, where a film that grows is crowded and rough. Energies are electronic, with no zero-point energy unless they say so. The slab is Al48Ru36, with its lowest 48 atoms held, in a cell of 1.07 nm² by 27.5 Å, with a dipole correction. Its k-mesh is 2×2 shifted for structures and 3×3 for energies, which are extrapolated from a Gaussian smearing of 0.2 eV. Each energy had a search for lower electronic states. rev-vdW-DF2's also tested for a magnet, and the other methods have spin only where it found one. Wavenumbers are with the slab held still, so by the reduced mass the stretch of a bond to one of its atoms is too low, by up to about half where that atom is much the lighter. Reactants and products are each at their lowest found, and apart, from runs that aren't among those timed here. For a metal complex that any cycle doses, a whole silane, H2, O2, O3 and N2O, that is only among the forms in which it lands from the gas. Free molecules and solids were relaxed in rev-vdW-DF2 too, in cells and meshes of their own, and each method has one cutoff for them and the slab. Atoms count as bonded within 1.22 times the sum of their covalent radii plus 0.1 Å, and hollows of different stacking aren't told apart.", "search": "The learned potential PET-MAD began 18 scans and 40 guesses with the bonds half made, and refined the lowest, which it also tried at 24 other places. Another learned potential climbed from 32 copies of the lowest tops. DFT tried 2 of the lowest paths, and a lower one may exist. Moves between sites and conformers are taken to be faster than the step. One calculator jumped between all these structures, which is the likely cause of any warning on its trajectory's energy.", "known_errors": ["Against 15 barriers of small molecules on Ru, Rh, Ir and NiAl, derived from measurements (three are those of functionals that match molecular beams, one of them RPBE), the mean absolute error was 0.41 eV (46% of the mean size) in rev-vdW-DF2, 0.50 (55%) in r²SCAN+rVV10, 0.35 (39%) in optB88-vdW and 0.16 (18%) in RPBE. On average rev-vdW-DF2 put the 7 from the gas 0.56 eV (77%) too low, the 5 splittings on the surface 0.29 eV (31%) too low and the 3 recombinations 0.28 eV (22%) too high. In rev-vdW-DF2, 29 differences between them of over 0.2 eV (0.87 on average) were 58% off, and 86% had the right sign. So rev-vdW-DF2 missed our pass mark (0.2 eV and 25%, with differences under 50% off and 85% right in sign). RPBE met it. Trends between faces are barely tested. No measured case had a halogen, a precursor or a large ligand, or was on Mo or a silicide.", "In all 26 whole reactions that were checked against tabulated enthalpies (of metal halides, carbonyls and RuO₄), all four methods put the way from the gaseous precursor to the film too far uphill, by a mean 1.6 to 1.9 eV a molecule (47% to 57% of the mean size). Their spread doesn't show this error, and how it's shared among the steps is unknown.", "A random 162 steps were searched again on PET-MAD alone, about three times as hard and from another seed. In rev-vdW-DF2 its top was over 0.1 eV lower (about 14% of a typical barrier) in 24, and that much higher in 11. Only 10 of the lower ones were converged saddles that lead to the products, and those were at most 0.5 eV lower.", "As a test of the program alone, VASP made r²SCAN+rVV10 single points on the same structures for 1099 steps of smaller fragments without spin. Its barriers differed from our DFT code's by a mean 0.004 eV (0.6% of their mean size), and by at most 0.03."], "outcome": "The top is a saddle that was converged on DFT's forces, with a negative curvature along its mode. DFT relaxations from its two sides gave the structures before and after it. Those could stop at 0.05 eV/Å, so either may be a shelf and no true minimum.", "top_above_the_reactants_eV": {"rev-vdW-DF2": 0.67, "r²SCAN+rVV10": 0.81, "optB88-vdW": 0.65, "RPBE": 0.69, "range": "0.16 eV, 23% of their mean size (0.16 eV without RPBE)"}, "top_above_the_free_molecule_eV": {"rev-vdW-DF2": -1.32, "r²SCAN+rVV10": -1.43, "optB88-vdW": -1.32, "RPBE": -0.59, "range": "0.84 eV, 72% of their mean size (0.11 eV without RPBE)", "signs": "agree"}, "reaction_energy_eV": {"rev-vdW-DF2": 0.5, "r²SCAN+rVV10": 0.72, "optB88-vdW": 0.45, "RPBE": 0.34, "range": "0.38 eV, 76% of their mean size (0.27 eV without RPBE)", "signs": "agree"}, "rates": {"about": "By transition-state theory, at kT/h over the highest in free energy of the top and the two sides, with no tunnelling, diffusion or count of equivalent paths. Where two fragments meet, a constant is per site, and is to be multiplied by both coverages. The adsorbate's atoms vibrate harmonically on a rigid slab, with imaginary modes and those under 50 cm⁻¹ raised to that, which understates the entropy of what is loosely bound.", "°C": [200, 300, 400], "forward": {"rev-vdW-DF2_zero_point_change_to_the_top_eV": -0.02, "rev-vdW-DF2_prefactor_over_the_top_at_300_°C_per_s": "2.3e+12", "log10_rate_constant_per_s": {"rev-vdW-DF2": [5.5, 6.7, 7.5], "r²SCAN+rVV10": [4.0, 5.4, 6.5], "optB88-vdW": [5.6, 6.8, 7.6], "RPBE": [5.3, 6.5, 7.4], "range": [1.6, 1.4, 1.1], "range_without_RPBE": [1.6, 1.4, 1.1]}}, "backward": {"rev-vdW-DF2_zero_point_change_to_the_top_eV": 0.01, "rev-vdW-DF2_prefactor_over_the_top_at_300_°C_per_s": "1.9e+11", "log10_rate_constant_per_s": {"rev-vdW-DF2": [9.5, 9.8, 10.0], "r²SCAN+rVV10": [10.3, 10.5, 10.6], "optB88-vdW": [9.0, 9.4, 9.7], "RPBE": [7.6, 8.2, 8.7], "range": [2.7, 2.3, 1.9], "range_without_RPBE": [1.3, 1.1, 0.9]}}, "from_the_gas": {"about": "Of an ideal gas that is trapped at every collision, and then either leaves or takes this step, on 15 sites a nm².", "collisions_per_site_and_s_at_10_Pa": [11000.0, 9600.0, 8900.0], "log10_chance_per_collision": {"rev-vdW-DF2": [0.0, 0.0, 0.0], "r²SCAN+rVV10": [0.0, 0.0, 0.0], "optB88-vdW": [0.0, 0.0, 0.0], "RPBE": [-0.6, -1.5, -2.1], "range": [0.6, 1.5, 2.1], "range_without_RPBE": [0.0, 0.0, 0.0]}}}, "in_rev-vdW-DF2": {"apart": {"AlH(CH3)2*": "Al to 4 Al and 1 Ru; C to 1 Al; H to 1 Al", "AlH(CH3)*": "Al to 4 Al and 1 Ru; H to 1 Al", "CH3*": "C to 1 Al"}, "along_the_path": {"before": {"eV_against_the_top_on_the_structures_mesh": -0.67, "parting_Al1–C2_Å": 1.98, "bonded": "Al to 4 Al and 1 Ru; C to 1 Al; H to 1 Al"}, "top": {"eV_against_the_top_on_the_structures_mesh": 0.0, "parting_Al1–C2_Å": 2.68, "bonded": "Al to 4 Al and 1 Ru; C to 1 Al; H to 1 Al"}, "after": {"eV_against_the_top_on_the_structures_mesh": -0.02, "parting_Al1–C2_Å": 3.09, "bonded": "Al to 4 Al and 1 Ru; C to 1 Al; H to 1 Al"}}, "at_the_top": {"bonds_to_the_slab_Å": {"Al1–Ru(s)": [2.54], "Al1–Al(s)": [2.59, 2.67, 2.78, 2.9], "C2–Al(s)": [2.08], "H10–Al(s)": [1.75]}, "own_bonds_Å": {"Al1–C6": 2.0, "Al1–H10": 1.8}, "bader_charge_e": -0.57, "bader_charges_e": {"Al1": 1.81, "C2": -0.72, "C6": -0.7}, "work_function_eV": {"clean": 3.36, "with_it": 3.63}, "d_band_centre_of_the_bonded_atoms_when_clean_eV": -1.24, "largest_move_of_a_slab_atom_Å": 0.36, "wavenumbers_cm-1": "37 97 107 148 164 186 213 247 253 409 560 577 593 604 615 683 1146 1166 1188 1306 1377 1384 1398 1404 2872 2920 2922 2986 2995 3011", "structure_Å": "Al1 0.00 0.00 1.63; C2 -2.42 -0.88 2.36; H3 -1.60 -1.31 2.97; H4 -2.78 0.01 2.89; H5 -3.22 -1.65 2.45; C6 -0.35 1.34 3.06; H7 0.48 2.07 3.11; H8 -0.38 0.82 4.04; H9 -1.30 1.88 2.96; H10 1.78 0.03 1.85; Ru(s) -0.15 -0.22 -0.90; Al(s) -0.61 2.02 -0.01; Al(s) 2.12 0.18 0.14; Al(s) -2.34 -0.70 0.29; Al(s) 0.30 -2.41 0.05"}}, "doubts": ["Some of these results are doubtful; see the notes after them."], "notes_on_the_results": {"doubts": ["On a rigid slab the saddle has no imaginary mode, so its lowest one is left out of the rates."]}, "run_times": ["a search for a fragment's poses with the learned potential PET-MAD (94 atoms): 849 s on 16 vCPUs (AMD EPYC).", "a search for a step's saddles with the learned potential PET-MAD (94 atoms): 2,547 s on 16 vCPUs (AMD EPYC).", "rev-vdW-DF2 search for a saddle and its ends in our DFT code, with the learned potential PET-MAD choosing the steps (94 atoms): 906 s on 16 vCPUs (AMD EPYC).", "rev-vdW-DF2 relaxation of a slab in our DFT code (84 atoms): 28 s on 16 vCPUs (AMD EPYC).", "rev-vdW-DF2 single point on a slab in our DFT code, with a search for lower electronic states, 3 runs (84 to 94 atoms): 16 to 314 s each on 16 vCPUs (AMD EPYC).", "r²SCAN+rVV10 single point on a slab in our DFT code, with a search for lower electronic states, 2 runs (84 to 94 atoms): 105 to 163 s each on 16 vCPUs (AMD EPYC).", "optB88-vdW single point on a slab in our DFT code, with a search for lower electronic states, 2 runs (84 to 94 atoms): 30 to 50 s each on 16 vCPUs (AMD EPYC).", "RPBE single point on a slab in our DFT code, with a search for lower electronic states, 2 runs (84 to 94 atoms): 25 to 49 s each on 16 vCPUs (AMD EPYC).", "searches for saddles and their ends with a learned potential, and not DFT (94 atoms): 15 s on one shared H100.", "rev-vdW-DF2 force constants of an adsorbate by finite differences in our DFT code, 2 runs (94 atoms): 592 to 659 s each on 16 vCPUs (AMD EPYC)."]}